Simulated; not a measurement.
{"material": "AlN with Ga on 16.7% of the cation sites and Gd on 16.7% of the cation sites, stress-free", "series": ["AlN with 8 X on cation sites and 8 Gd on cation sites, in a cell of 48 formula units, stress-free: the element X changes", "AlN with 8 Ga on cation sites and 8 X on cation sites, in a cell of 48 formula units, stress-free: the element X changes", "AlN with n Ga on cation sites and n Gd on cation sites, in a cell of 48 formula units, stress-free: the number n changes"], "method": "Plane-wave PAW DFT in our DFT code, with static nuclei, in a neutral periodic cell of 48 formula units, Al32Ga8Gd8N48. Structures were searched with the learned potential PET-MAD, which also proposed the steps, and relaxed on r²SCAN+rVV10's forces at the k-point (¼, ¼, ¼). Values in r²SCAN, PBEsol and LDA are each relaxed again in that functional, on its own lattice, and HSE06's are single points on the r²SCAN+rVV10 structures. Energies, gaps and charges are taken on four k-points that include Γ, after a search for lower electronic states, which also tries spin in the main method, and in the others if the gap is narrow. A gap is between the last filled and the first empty level there, a defect's included. The smooth cutoff is centred at 570 eV, or 510 eV in HSE06. The cell's size and c/a are free, and it keeps its hexagonal or cubic shape. The cations are in one fixed quasi-random arrangement. The 4f shell of Gd is held in the core. Coordinations are Hoppe's effective ones, with their weighted bond lengths. The layered structure is the wurtzite's own cell, relaxed with each column's mean buckling held at zero, so it needn't be a minimum. Rock salt and zinc blende have a quasi-random arrangement of their own. Two cells' levels are lined up by the mean electrostatic potential at their N atoms. There is no vibrational, surface or interface energy.", "known_errors": ["The checks against measurements give mean differences, for r²SCAN+rVV10 unless another method is named. Our marks were set beforehand. A value's is in brackets, and changes between compositions or stresses have to be within 50% of their size, with 80% going the right way.", "The lattice constant a, against AlScN and GaScN films: 0.8% off on 13 values (mark 1%); the changes are 31% off; 9 of 9 go the right way. This met our marks.", "The ratio c/a, against AlScN, AlBN, GaScN and ZnMgO films: 0.9% off on 20 values (mark 1.5%); the changes are 33% off; 12 of 12 go the right way. This met our marks.", "The HSE06 gap, against AlScN, AlBN, AlYN and ZnMgO films: 12% off on 13 values (mark 10%); the changes are 39% off; 7 of 8 go the right way. This missed our marks.", "The dopant's share past which rock salt is lower than wurtzite, against where it first appears in films: 33% off on 4 values (mark 25%). This missed our marks. It's 49% against 35 to 40% in AlScN, 37% against 58% in ZnMgO, and 19% against 30% in AlCrN.", "Other dopants weren't checked, nor the effects of vacancies or strain.", "VASP's r²SCAN+rVV10 differs by 1% on 7 energies (of 339 meV per formula unit on average).", "In undoped crystals, on 33 energies (of 350 meV per formula unit on average), the differences from the RPA are 3% for r²SCAN+rVV10, 5% for r²SCAN, 9% for PBEsol, 6% for LDA and 4% for HSE06.", "A doped cell's stress-free phases are searched twice, the second time harder. So a lower form may remain.", "Another quasi-random arrangement of the dopants changed 36 energies between phases by 5% on average, and 27 meV per formula unit at most."], "energy_over_the_wurtzite_phase_meV_per_formula_unit": {"layered hexagonal (held flat)": {"r²SCAN+rVV10": 290.8, "r²SCAN": 298.8, "PBEsol": 245.9, "LDA": 249.8, "HSE06": 288.4, "methods_agree_on_the_sign": "yes"}, "rock salt": {"r²SCAN+rVV10": 450.1, "r²SCAN": 490.4, "PBEsol": 357.2, "LDA": 355.6, "HSE06": 461.8, "methods_agree_on_the_sign": "yes"}, "zinc blende": {"r²SCAN+rVV10": 43.5, "r²SCAN": 43.8, "PBEsol": 41.8, "LDA": 42.0, "HSE06": 48.5, "methods_agree_on_the_sign": "yes"}}, "lowest_of_these": {"r²SCAN+rVV10": "wurtzite", "r²SCAN": "wurtzite", "PBEsol": "wurtzite", "LDA": "wurtzite", "HSE06": "wurtzite"}, "changes": {"from": "AlN, stress-free", "the layered hexagonal (held flat) phase's energy over the wurtzite phase's, in meV per formula unit": {"r²SCAN+rVV10": 73.4, "r²SCAN": 71.4, "PBEsol": 61.2, "LDA": 68.6, "HSE06": 72.5, "methods_agree_on_the_sign": "yes"}, "the rock salt phase's energy over the wurtzite phase's, in meV per formula unit": {"r²SCAN+rVV10": 149.2, "r²SCAN": 148.2, "PBEsol": 148.5, "LDA": 161.6, "HSE06": 171.4, "methods_agree_on_the_sign": "yes"}, "the zinc blende phase's energy over the wurtzite phase's, in meV per formula unit": {"r²SCAN+rVV10": -4.4, "r²SCAN": -4.5, "PBEsol": -2.7, "LDA": -3.1, "HSE06": -3.8, "methods_agree_on_the_sign": "yes"}, "the wurtzite phase's gap, in eV": {"r²SCAN+rVV10": -1.69, "r²SCAN": -1.68, "PBEsol": -1.47, "LDA": -1.6, "HSE06": -1.67, "methods_agree_on_the_sign": "yes"}, "the wurtzite phase's last filled and first empty levels, in eV": {"HSE06": [0.57, -1.09]}}, "phases": {"wurtzite": {"search": "PET-MAD relaxed 51 starts, of which 51 kept this phase, and r²SCAN+rVV10 refined 2.", "r²SCAN+rVV10": {"a_A": 3.239, "c_A": 5.14, "c_over_a": 1.587, "mean_u": 0.3844, "least_and_most_buckling_of_a_column_A": [0.19, 0.73], "volume_per_cation_site_A3": 23.36, "by_element": {"Al": {"coordination": 4.0, "bond_A": 1.909, "bader_charge_e": 2.49}, "Ga": {"coordination": 4.0, "bond_A": 1.965, "bader_charge_e": 1.62}, "Gd": {"coordination": 4.0, "bond_A": 2.236, "bader_charge_e": 1.87}, "N": {"coordination": 3.6, "bond_A": 1.934, "bader_charge_e": -2.24}}}, "r²SCAN": {"a_A": 3.245, "c_A": 5.15}, "PBEsol": {"a_A": 3.245, "c_A": 5.14}, "LDA": {"a_A": 3.218, "c_A": 5.098}, "gap_eV": {"r²SCAN+rVV10": 3.2, "r²SCAN": 3.22, "PBEsol": 2.64, "LDA": 2.82, "HSE06": 3.96}}, "layered hexagonal (held flat)": {"r²SCAN+rVV10": {"a_A": 3.426, "c_A": 4.436, "c_over_a": 1.295, "mean_u": 0.5, "least_and_most_buckling_of_a_column_A": [0.0, 0.0], "volume_per_cation_site_A3": 22.55, "by_element": {"Al": {"coordination": 4.2, "bond_A": 1.957, "bader_charge_e": 2.5}, "Ga": {"coordination": 4.0, "bond_A": 1.992, "bader_charge_e": 1.64}, "Gd": {"coordination": 4.7, "bond_A": 2.251, "bader_charge_e": 1.86}, "N": {"coordination": 3.9, "bond_A": 1.985, "bader_charge_e": -2.25}}}, "r²SCAN": {"a_A": 3.429, "c_A": 4.453}, "PBEsol": {"a_A": 3.438, "c_A": 4.412}, "LDA": {"a_A": 3.413, "c_A": 4.366}, "gap_eV": {"r²SCAN+rVV10": 2.24, "r²SCAN": 2.25, "PBEsol": 1.79, "LDA": 1.86, "HSE06": 2.96}, "last_filled_and_first_empty_levels'_shifts_from_the_wurtzite_phase_eV": {"HSE06": [0.85, -0.15]}}, "rock salt": {"search": "PET-MAD relaxed 51 starts, of which 51 kept this phase, and r²SCAN+rVV10 refined 2.", "r²SCAN+rVV10": {"a_A": 4.285, "volume_per_cation_site_A3": 19.66, "by_element": {"Al": {"coordination": 5.4, "bond_A": 2.048, "bader_charge_e": 2.51}, "Gd": {"coordination": 5.9, "bond_A": 2.318, "bader_charge_e": 1.91}, "Ga": {"coordination": 4.8, "bond_A": 2.074, "bader_charge_e": 1.66}, "N": {"coordination": 5.0, "bond_A": 2.076, "bader_charge_e": -2.27}}}, "r²SCAN": {"a_A": 4.316}, "PBEsol": {"a_A": 4.282}, "LDA": {"a_A": 4.247}, "gap_eV": {"r²SCAN+rVV10": 2.73, "r²SCAN": 2.8, "PBEsol": 2.28, "LDA": 2.24, "HSE06": 3.45}, "last_filled_and_first_empty_levels'_shifts_from_the_wurtzite_phase_eV": {"HSE06": [0.5, -0.02]}}, "zinc blende": {"search": "PET-MAD relaxed 51 starts, of which 51 kept this phase, and r²SCAN+rVV10 refined 2.", "r²SCAN+rVV10": {"a_A": 4.537, "volume_per_cation_site_A3": 23.35, "by_element": {"Al": {"coordination": 4.0, "bond_A": 1.907, "bader_charge_e": 2.48}, "Gd": {"coordination": 4.0, "bond_A": 2.238, "bader_charge_e": 1.85}, "Ga": {"coordination": 4.0, "bond_A": 1.968, "bader_charge_e": 1.59}, "N": {"coordination": 3.6, "bond_A": 1.933, "bader_charge_e": -2.23}}}, "r²SCAN": {"a_A": 4.545}, "PBEsol": {"a_A": 4.543}, "LDA": {"a_A": 4.505}, "gap_eV": {"r²SCAN+rVV10": 3.23, "r²SCAN": 3.25, "PBEsol": 2.66, "LDA": 2.76, "HSE06": 3.95}, "last_filled_and_first_empty_levels'_shifts_from_the_wurtzite_phase_eV": {"HSE06": [-0.12, -0.13]}}}, "r²SCAN+rVV10_structure_of_the_wurtzite_phase": {"cell_A": [[9.718, 0.0, 0.0], [0.0, 11.221, 0.0], [0.0, 0.0, 10.281]], "fractional_positions": {"Al": "0.9955 0.0133 0.9984; 0.1677 0.2414 0.9983; 0.9978 0.1612 0.2480; 0.9944 0.0107 0.5010; 0.1561 0.2455 0.4978; 0.9992 0.1671 0.7501; 0.1710 0.4088 0.7515; 0.9990 0.6740 0.2632; 0.1643 0.9371 0.2566; 0.9913 0.4936 0.5148; 0.9913 0.6692 0.7469; 0.1641 0.9282 0.7531; 0.3336 0.1683 0.2571; 0.5096 0.3983 0.2516; 0.5133 0.2453 0.4965; 0.3387 0.4891 0.9972; 0.5016 0.7567 0.9913; 0.5002 0.9273 0.2508; 0.5072 0.7566 0.5128; 0.5009 0.9197 0.7485; 0.8304 0.2378 0.9925; 0.6730 0.1551 0.2574; 0.6725 0.9959 0.4995; 0.8321 0.2456 0.5089; 0.6732 0.1574 0.7437; 0.8235 0.4081 0.7444; 0.6587 0.5027 0.9886; 0.8428 0.9204 0.2493; 0.6724 0.5009 0.5143; 0.8285 0.7501 0.5091; 0.6673 0.6706 0.7502; 0.8344 0.9190 0.7487", "Ga": "0.1667 0.4062 0.2485; 0.3333 0.0030 0.0015; 0.3392 0.0122 0.5005; 0.3304 0.1657 0.7451; 0.5015 0.4192 0.7487; 0.3336 0.6671 0.7645; 0.6698 0.9934 0.0012; 0.8254 0.7579 0.9960", "Gd": "0.9960 0.4883 0.9808; 0.1458 0.7631 0.0015; 0.1647 0.7646 0.4954; 0.5093 0.2503 0.9963; 0.3337 0.6621 0.2282; 0.3383 0.4880 0.4927; 0.8398 0.4113 0.2580; 0.6667 0.6726 0.2491", "N": "0.0003 0.0044 0.1858; 0.1627 0.2388 0.1882; 0.9904 0.1694 0.4371; 0.1353 0.4036 0.4382; 0.9975 0.0036 0.6882; 0.1606 0.2489 0.6840; 0.9997 0.1737 0.9366; 0.1932 0.3965 0.9327; 0.0273 0.5219 0.1937; 0.1484 0.7735 0.2354; 0.9733 0.6519 0.4466; 0.1633 0.9569 0.4373; 0.0006 0.4962 0.7055; 0.1617 0.7569 0.7242; 0.9699 0.6703 0.9220; 0.1585 0.9470 0.9334; 0.3339 0.0070 0.1966; 0.5077 0.2339 0.2161; 0.3349 0.1819 0.4441; 0.5373 0.4033 0.4346; 0.3345 0.9967 0.6901; 0.5075 0.2464 0.6892; 0.3190 0.1604 0.9333; 0.4999 0.4364 0.9300; 0.3437 0.4606 0.1868; 0.5011 0.7814 0.1696; 0.3598 0.6771 0.4427; 0.5070 0.9192 0.4404; 0.3267 0.5008 0.7060; 0.5011 0.7546 0.6998; 0.3431 0.6581 0.9615; 0.4980 0.9179 0.9329; 0.6720 0.9960 0.1966; 0.8324 0.2260 0.1798; 0.6754 0.1586 0.4456; 0.8301 0.4118 0.4771; 0.6680 0.9949 0.6857; 0.8342 0.2434 0.6918; 0.6880 0.1472 0.9244; 0.7989 0.3956 0.9314; 0.6489 0.4872 0.1708; 0.8569 0.7632 0.1844; 0.6659 0.6678 0.4700; 0.8390 0.9139 0.4403; 0.6687 0.5054 0.6966; 0.8317 0.7555 0.6922; 0.6618 0.6704 0.9401; 0.8402 0.9217 0.9355"}}, "notes_on_the_results": {"doubts": ["In the r²SCAN+rVV10 relaxation's own k-point and electronic state, the zinc blende phase lies at 41.3 meV per formula unit, and not 43.5."]}, "run_times": ["one phase's search with PET-MAD, and its r²SCAN+rVV10 relaxations in our DFT code, 6 runs (96 atoms): 133 to 243 s each on 8 vCPUs (AMD EPYC, AMD EPYC 9755).", "one route's r²SCAN+rVV10 relaxations and elastic bands in our DFT code, with starts and steps from PET-MAD (96 atoms): 1,054 s on 8 vCPUs (AMD EPYC 9755).", "r²SCAN+rVV10 single points in our DFT code, with a search for lower electronic states and Bader charges (96 atoms): 692 s on 8 vCPUs (AMD EPYC 9755).", "the phases, bands and saddle relaxed again in r²SCAN, in our DFT code, with steps from PET-MAD (96 atoms): 588 s on 8 vCPUs (AMD EPYC 9755).", "r²SCAN single points in our DFT code, with a search for lower electronic states (96 atoms): 310 s on 8 vCPUs (AMD EPYC 9755).", "the phases, bands and saddle relaxed again in PBEsol, in our DFT code, with steps from PET-MAD (96 atoms): 507 s on 8 vCPUs (AMD EPYC 9755).", "PBEsol single points in our DFT code, with a search for lower electronic states (96 atoms): 200 s on 8 vCPUs (AMD EPYC 9755).", "the phases, bands and saddle relaxed again in LDA, in our DFT code, with steps from PET-MAD (96 atoms): 500 s on 8 vCPUs (AMD EPYC 9755).", "LDA single points in our DFT code, with a search for lower electronic states (96 atoms): 166 s on 8 vCPUs (AMD EPYC 9755).", "HSE06 single points in our DFT code, with a search for lower electronic states (96 atoms): 37 s on one H100."]}